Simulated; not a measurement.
{"formula": "CsMnBr3", "space_group": "P6_3/mmc", "property": "magnetic ordering temperature, exchange couplings and magnons", "method": {"name": "r²SCAN+U+rVV10 (U = 1.7 eV on Mn) fit to collinear orders' energies, with a classical Monte Carlo", "program": "The DFT code and UppASD 6.0.2", "known_error": "On oxides and fluorides with a U it was mostly too low, and came within a quarter of the measured ordering temperature for 7 of 9 in our first test but only 1 of 11 in a second, where it gave 0.1 to 2 times the measured one, and it was far too high for a ferromagnetic iodide."}, "notes": ["These values belong to the calculated collinear order, which may well not be the real one, and another order would have others.", "The couplings are from the energies of collinear orders, with the relaxed crystal held. 10 runs were made, in cells of up to 20 atoms. The k-meshes have 18 to 36 points.", "The Curie–Weiss temperature is much rougher than an ordering temperature, and can have the wrong sign where couplings compete.", "A coupling's neighbours are the number of such pairs that an atom of its first site has, on average.", "With the same couplings, quantum spins S would have mean-field and Curie–Weiss temperatures (S + 1)/S times as large as these classical ones.", "With a U the couplings and magnons may still be too strong. Classical spins order too low, which can hide that in the temperature.", "The remaining notes are on the crystal's structure and ground state.", "In our tests on five chlorides and bromides, the gap in r²SCAN with a U was up to 1.5 eV too narrow.", "r²SCAN+U+rVV10 can choose the wrong magnetic order, or give one to a crystal that really has none."], "caution": "Some of these results are doubtful; see the notes after them.", "values": {"neel_temperature_K": null, "mean_field_temperature_K": null, "curie_weiss_temperature_K": -105, "model_keeps_the_order": null, "magnon_bandwidth_meV": null, "mean_spins_with_what_they_induce_μB": {"Mn": 5.0}, "chief_couplings": [{"pair": "Mn–Mn", "distance_Å": 3.22, "neighbours": 2, "spins": "opposed", "J_meV": -12.7}, {"pair": "Mn–Mn", "distance_Å": 7.56, "neighbours": 6, "spins": "67% opposed", "J_meV": -0.29}]}, "measured": ["The measured magnetic order is antiferromagnetic, in a 120° triangular pattern, by neutron scattering, at low temperature (quoted by Collins and Petrenko, arXiv:cond-mat/9706153, 1997).", "The measured Néel temperature is 8.32 K, by neutron scattering (quoted by Collins and Petrenko, arXiv:cond-mat/9706153, 1997).", "A real order can be non-collinear, or repeat over a longer distance than any of the few arrangements that are calculated.", "Measured: Curie-Weiss temperature -167 K (hexagonal)."], "structure": {"cell": {"a": 7.565, "c": 6.441}, "sites": [["Cs", "2c", "1/3", "2/3", 0.25], ["Mn", "2a", 0, 0, 0], ["Br", "6h", 0.8359, 0.6718, 0.25]], "relaxed_in": "r²SCAN+U+rVV10 (U = 1.7 eV on Mn)", "starting_structure": "a measured one from the Crystallography Open Database"}, "ground_state": {"method": "r²SCAN+U+rVV10", "program": "dft", "energy_above_hull_meV_per_atom": 0, "magnetic_order": "antiferromagnetic"}, "notes_on_the_results": {"notes": ["They are fitted to E = −Σ J e·e over pairs of unit vectors, so a positive J favours parallel spins. There are 3 couplings, out to 7.6 Å, which take in those of longer bonds. Of the couplings, 1 is too small to tell from none, and taken as none. The fit misses the energies by 0.38 meV per spin, where those energies span 27 meV per spin. So large a misfit could hide weak couplings that matter, so the results are rough.", "All of one atom's couplings add up to: Mn +26.1 meV. In such a sum each counts as positive where it favours this order. In the model, parallel spins lie 27 meV per spin above this order, with the structure held.", "Cooled in UppASD, the model ends in a spiral or canted state, 0.15 meV per spin below this order. That gain is 1.1% of the cooled state's energy. In that state the Mn–Mn pairs at 7.56 Å that are parallel in this order have a mean cosine of −0.50, and the Mn–Mn pairs at 7.56 Å that are opposed in this order have a mean cosine of −0.50. The gain is under twice what the fit misses its own energies by, so it doesn't show which state is really lower.", "In a classical Monte Carlo (UppASD) the cooled state orders at 21 K, against 102 K in mean field. Since that state isn't the collinear order that was calculated, neither of its temperatures is given as a value."]}, "run_times": {"this_property": ["r²SCAN+U+rVV10 single point, 8 runs (spin-polarised): from 14 s (10 atoms, 36 k-points) to 36 s (20 atoms, 18 k-points) on 4 vCPUs (AMD EPYC), summing to 3.3 min.", "r²SCAN+U+rVV10 single point, 2 runs (20 atoms, 3×3×3 k-mesh, spin-polarised): 11 to 13 s each on 16 vCPUs (AMD EPYC).", "UppASD, classical Heisenberg Monte Carlo temperature scan with the model's ground state (4 spins and 16 couplings per cell, supercells of some thousands of spins): 40 s on 16 vCPUs (AMD EPYC).", "Together these used 30 vCPU-minutes."]}}